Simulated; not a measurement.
{"formula": "LuScCoSi2", "space_group": "C2/m", "property": "magnetic ground state among collinear orders", "method": {"name": "r²SCAN", "program": "dft", "known_error": "On metals of V to Ni other than oxides and halides in our tests, it told rightly whether a magnet has a net moment or is an antiferromagnet in 82 of 96, made strong magnets' net moments 14% too large on average, and gave moments to 13 of 22 that have no magnetic order. Its competing phases and elements may have used any of our builds. Put on one zero, their energies agreed within 0.13 meV per atom in nine of ten, but about one magnetic run in fifty ended in another state."}, "notes": ["The moments are spins alone, and a site's is that within a sphere whose radius is about 0.4 of its atom's shortest bond.", "The polarisation is averaged over about 0.1 eV.", "Moments that are too large can reverse the polarisation's sign, as they do in iron.", "r²SCAN puts the magnetic metals Cr, Fe and Co too low in energy beside many of their compounds, so one that has been made can seem unstable, most of all where that element is among its competing phases.", "In our tests r²SCAN made most magnetic metals' net moments too large, a few by over half. A weak moment can be several times too large, and even a large one may not be real."], "caution": "Some of these results are doubtful; see the notes after them.", "structure": {"cell": {"a": 10.003, "b": 3.987, "c": 9.547, "beta": 118.71}, "sites": [["Lu", "4i", 0.1882, 0, 0.105], ["Sc", "4i", 0.0027, 0, 0.3304], ["Co", "4i", 0.2709, 0, 0.623], ["Si", "4i", 0.3562, 0, 0.4363], ["Si", "4i", 0.4944, 0, 0.1297]], "relaxed_in": "r²SCAN", "starting_structure": "a calculated one from the Open Quantum Materials Database"}, "values": {"magnetic_order": "ferrimagnetic", "kind_of_order_is_decided_in_this_method": false, "net_moment_μB_per_formula_unit": 0.46, "magnetisation_T": 0.065, "site_moments_μB": {"Lu": [0.12, 0.1], "Sc": 0.06, "Co": [0.67, -0.67]}, "spin_polarisation_at_fermi_level_percent": 32, "list_of_orders": [{"order": "parallel spins on Co", "energy_meV_per_magnetic_atom": 0}, {"order": "the ground state's order (spins opposed in none of the Co–Co pairs at 2.95 Å, none at 4.76 Å and all at 6.42 Å)", "energy_meV_per_magnetic_atom": 0.4}, {"order": "spins opposed in none of the Co–Co pairs at 2.95 Å, all at 4.76 Å and half at 6.42 Å", "energy_meV_per_magnetic_atom": 7.8}, {"order": "spins opposed in none of the Co–Co pairs at 2.95 Å, all at 4.76 Å and none at 6.42 Å", "energy_meV_per_magnetic_atom": 8.4}, {"order": "spins opposed in all of the Co–Co pairs at 2.95 Å, all at 4.76 Å and none at 6.42 Å (0.2 μB on Co)", "energy_meV_per_magnetic_atom": 18.4}]}, "ground_state": {"method": "r²SCAN", "program": "dft", "energy_above_hull_meV_per_atom": 16}, "notes_on_the_results": {"notes": ["By their coarse meshes of k-points, the list's energies can be several meV off.", "The magnetic order is undecided, since the lowest states are too close to rank with confidence. One of them has no net moment, and the values are for another. Spins are parallel out to 6.37 Å, and opposed in all of the Co–Co pairs at 6.41 Å and in none at 7.26 Å.", "This is the lowest state found from 14 collinear starts. The list's distances and energies, per Co, are from rougher runs with fewer k-points, on the structure relaxed from parallel spins. With the two compared states relaxed and with the full k-points, this state lies 1.5 meV per Co below the state whose large Co spins are parallel. The list leaves out further states, from +12.5 up."]}}